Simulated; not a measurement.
{"formula": "Sr4ScMoO8", "space_group": "P2/m", "property": "surface energy and band edges", "of": {"face": "(0 1 0)", "terminations": ["half a plane of O, with Sr2MoO2 at 1.38 Å beneath it as cut", "half a plane of O, with Sr2ScO2 at 1.46 Å beneath it as cut"]}, "method": {"name": "r²SCAN+U (U = 2.7 eV on Mo) on a slab", "program": "dft"}, "notes": ["The cut leaves half of one plane on each side, and a face that ends in a whole plane can have very different values.", "The cut breaks 22.4 Sr–O (2.72 to 2.85 Å), 2.8 Mo–O (1.93 Å) and 2.8 Sc–O (2.06 Å) bonds per nm², for the two new faces together.", "The slab's two sides differ, so its energy and stress are their means, and any pair of numbers is in the order of the terminations.", "With a U, the d or f electrons at a face may have several states, and no other was sought.", "The slab is bare and stoichiometric. A learned potential (PET-OMat) chose its cut.", "The remaining notes are on the crystal's structure and ground state.", "The gap in r²SCAN+U may be too narrow, but a U on Mo or W can also open a gap in a crystal that is really a metal.", "r²SCAN+U can choose the wrong magnetic order, or give one to a crystal that really has none.", "A U can give moments to a compound with one d electron that really has none, as it does the metal SrVO₃, and VO₂, whose ions really pair.", "With a U, an order of the d orbitals can distort a crystal far more than it really does."], "caution": "Some of these results are doubtful; see the notes after them.", "values": {"mean_surface_energy_J_per_m2": null, "ionisation_energy_eV": null, "electron_affinity_eV": null}, "structure": {"cell": {"a": 5.594, "b": 5.672, "c": 6.946, "beta": 113.46}, "sites": [["Sr", "2m", 0.3542, 0, 0.7046], ["Sr", "2n", 0.1491, 0.5, 0.2939], ["Sc", "1a", 0, 0, 0], ["Mo", "1e", 0.5, 0.5, 0], ["O", "2m", 0.1695, 0, 0.3297], ["O", "2n", 0.3419, 0.5, 0.6805], ["O", "4o", 0.2574, 0.2566, 0.9963]], "relaxed_in": "r²SCAN+U (U = 2.7 eV on Mo)", "starting_structure": "a guess, made by putting other elements into another crystal's structure, and relaxing or resizing it with learned potentials", "slab": {"atoms": 84, "thickness_A": 17.0, "surface_cell": {"a": 5.59, "b": 12.74, "gamma": 90.3}}}, "ground_state": {"method": "r²SCAN+U", "program": "dft", "energy_above_hull_meV_per_atom": 7, "magnetic_order": "antiferromagnetic", "kind_of_order_is_decided_in_this_method": false}, "notes_on_the_results": {"notes": ["Those differ slightly, which adds to the error of any difference between the runs, and can by itself fail a check.", "As cut, the slab has an electric field inside, from a polar cut or from charge that passes between its sides, and it wasn't relaxed. Another termination of this face needn't have one. Such a field tilts a slab's levels, and makes its energy depend on its thickness. So its figures are unreliable, and none is given as a value.", "The remaining notes are on the crystal's structure and ground state.", "The crystal's structure is within 0.1 Å of space group Cmmm.", "The crystal's relaxation began in space group Cmmm with 14 atoms in the primitive cell, and didn't keep that symmetry.", "The magnetic order is undecided, since the lowest states are too close to rank with confidence.", "The gap depends on the order: in r²SCAN+U and on the same k-points, another state, with a net moment of 1.0 μB per formula unit, has a gap that is 0.11 eV narrower."], "on_the_method": {"known_error": "None applies, since it gives no value."}}, "run_times": {"this_property": ["The learned potential PET-OMat, first guess at the structure, which DFT may not use (28 atoms): 8 s on 4 vCPUs (Intel Xeon).", "The learned potential PET-OMat, screening and relaxations of candidate slabs, 5 runs: from 95 s (at most 96 atoms, 1 face) to 8.0 min (at most 96 atoms, 9 faces) on 16 vCPUs (AMD EPYC), summing to 22 min.", "r²SCAN+U relaxation in a fixed cell, 9 runs (spin-polarised): from 74 s (28 atoms, 16 k-points, cell with vacuum, 7 steps) to 33 min (140 atoms, 6 k-points, cell with vacuum, 23 steps) on 16 vCPUs (AMD EPYC), summing to 87 min.", "r²SCAN+U single point, 15 runs (spin-polarised): from 20 s (28 atoms, 9 k-points, cell with vacuum) to 32 min (84 atoms, 50 k-points, cell with vacuum) on 16 vCPUs (AMD EPYC), summing to 96 min.", "r²SCAN+U single point with band energies, 4 runs (spin-polarised): from 21 s (28 atoms, 60 k-points, bands at 1 k-point) to 18 min (140 atoms, 12 k-points, bands at 17 k-points, cell with vacuum) on 16 vCPUs (AMD EPYC), summing to 42 min.", "r²SCAN+U single point with band energies (28 atoms, 18 k-points, bands at 1 k-point, spin-polarised): 18 s on 4 vCPUs (AMD EPYC).", "HSE06 single point with band energies, 2 runs (28 atoms, 18 k-points, bands at 2 k-points, spin-polarised): 63 to 74 s each on 16 vCPUs (AMD EPYC).", "PBEsol+U single point, 2 runs (28 atoms, 8 k-points, spin-polarised): 14 to 16 s each on 4 vCPUs (AMD EPYC).", "PBEsol+U search for the lowest filling of the orbitals (28 atoms, 8 k-points, spin-polarised, light settings): 99 s on 4 vCPUs (AMD EPYC).", "HSE06 single point (28 atoms, 9 k-points, spin-polarised, cell with vacuum): 62 min on 16 vCPUs (AMD EPYC).", "r²SCAN+U single point, with its SCF unconverged (84 atoms, 18 k-points, spin-polarised, cell with vacuum): 25 min on 32 vCPUs (AMD EPYC).", "r²SCAN+U single point, out of memory (84 atoms, 18 k-points, spin-polarised, cell with vacuum): 7 s on 32 vCPUs (AMD EPYC).", "r²SCAN+U single point (84 atoms, 18 k-points, spin-polarised, cell with vacuum): 41 min on 32 vCPUs (AMD EPYC).", "Together these used 118 vCPU-hours.", "These runs were for 5 cuts of its faces together."]}}